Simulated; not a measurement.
{"formula": "Si2Te", "space_group": "Cmcm", "property": "plasma frequency and Fermi velocity", "method": {"name": "r²SCAN+rVV10", "program": "The DFT code and BoltzTraP2 26.3.1", "known_error": "In our tests on 28 metals, its plasma frequencies missed the measured ones by 13% in the median and were mostly too high, most of all in the magnets Fe and FeSn, at 1.7 and 2.6 times the measured."}, "notes": ["BoltzTraP2 interpolated the bands from 11088 irreducible k-points. The sums over the Fermi surface are at 300 K, without spin–orbit coupling. The plasma frequency is Drude's, unscreened. All electrons are taken to have one mean free path λ, which isn't calculated. Correlations that make electrons heavier are left out."], "caution": "Some of these results are doubtful; see the notes after them.", "structure": {"cell": {"a": 3.975, "b": 20.417, "c": 3.83}, "sites": [["Si", "4c", 0, 0.0336, 0.25], ["Si", "4c", 0, 0.5973, 0.25], ["Te", "4c", 0, 0.322, 0.25]], "relaxed_in": "r²SCAN+rVV10", "starting_structure": "a calculated one from the Alexandria database"}, "values": {"plasma_frequency_eV": 1.05, "rms_fermi_velocity_1e5_m_per_s": 3.94, "resistivity_times_mean_free_path_1e-16_ohm_m2": 189, "lowest_plasma_frequency_eV": 0.67, "highest_plasma_frequency_eV": 1.54, "resistivity_times_mean_free_path_along_best_axis_1e-16_ohm_m2": 97.8, "resistivity_times_mean_free_path_along_worst_axis_1e-16_ohm_m2": 361}, "ground_state": {"method": "r²SCAN+rVV10", "program": "dft", "energy_above_hull_meV_per_atom": 53, "magnetic_order": "none"}, "notes_on_the_results": {"notes": ["The plasma frequency is 1.54 eV along a, 0.68 along b and 0.67 along c, with a root mean square of 1.05.", "The resistivity times λ is 97.8 × 10⁻¹⁶ Ω m² along a, 347 along c and 361 along b, with a harmonic mean of 189.", "These figures aren't quite converged: between the two densest k-meshes that were used, the lowest, the middle and the highest plasma frequency differ by 0.00, 0.01 and 0.07 eV, and their root mean square by 3%.", "In this method it has few carriers, whose number rests on a slight overlap of the bands, so these figures are only rough."]}, "run_times": {"this_property": ["r²SCAN+rVV10 single point with band energies (6 atoms, 280 k-points, bands at 96 k-points): 13 s on 4 vCPUs (AMD EPYC).", "r²SCAN+rVV10 single point with band energies, 14 runs (6 atoms, 280 k-points): from 6 s (bands at 320 k-points) to 28 s (bands at 2,772 k-points) on 16 vCPUs (AMD EPYC), summing to 3.7 min.", "BoltzTraP2, band interpolation and Boltzmann transport, 4 runs (6 atoms, 4 bands): from 3 s (96 irreducible k-points) to 14 s (1,584 irreducible k-points) on 4 vCPUs (AMD EPYC), summing to 24 s.", "BoltzTraP2, band interpolation and Boltzmann transport, 2 runs (6 atoms, 4 bands): 74 s (4,200 irreducible k-points) and 8.8 min (11,088 irreducible k-points) on 32 vCPUs (AMD EPYC).", "Together these used 6.4 vCPU-hours."]}}